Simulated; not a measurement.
{"formula": "LaMgCrSnO6", "space_group": "Pc", "property": "orbital make-up of the electronic states", "method": {"name": "r²SCAN+U (U = 1 eV on Cr), with Löwdin's projections of the states", "program": "our DFT code", "known_error": "In our tests on eleven compounds of Cr to Ni, VASP's U, which acts on other orbitals than our DFT code's, gave the d states 1 to 9 points more of the valence edge, in one made the lowest empty state another band's, and moved the d states' centre up by up to 0.4 eV and the anion's p down by up to 0.6 in the five where those were compared, while another choice of orbitals often changes a share by 10 to 60% of itself."}, "notes": ["Our DFT code projects the states on free atoms' orbitals, made orthogonal by Löwdin's method, and our own script averages over energy, so counts and shares are approximate.", "A shell's centre is the mean energy of the middle 80% of its filled states, over all its element's atoms, and its marks are the means around their 10% and 90% points. Its count includes its share of the bonds, so a formally empty shell has one too.", "What a shell has below the lowest energy that is counted, as in the 2s bands of N, O and F, is left out, so its count can be short.", "Energies are from the valence-band top, and states are counted down to −12 eV, or −17 for Sn 5s. A shell may have gaps between its marks, so its centre is a mean and needn't be a level. Weight in a distant band can pull a mark far out, and the centre too.", "The U lowers the filled states of the shell that it acts on and raises the empty ones, so these figures depend on its size.", "The shares of the highest filled and the lowest empty state are means over any states that are degenerate with them. Those within 0.3 eV can differ, since a flatter band nearby can outweigh that state.", "The rest of the states lies in shells that aren't named, such as most elements' outer s, or in no orbital, as between the atoms. Most metals' empty p shells aren't projected on, so their neighbours' counts and shares take in part of that weight.", "The d shell of La is wide enough to take in part of the neighbours' states, so its weight in the filled states can be too high.", "The f shell of La is empty in the free atom, so its count is mixed in from other states, and its weight in the filled states depends much on the projection.", "These states are calculated without spin–orbit coupling, which would split Sn 5p.", "The remaining notes are on the crystal's structure and ground state.", "In our tests on oxides, the gap in r²SCAN with a U missed measured ones by 0.5 eV on average, and was about as often too wide as too narrow.", "r²SCAN+U can choose the wrong magnetic order, or give one to a crystal that really has none."], "caution": "The crystal's structure or ground state is in some doubt; see the notes after the results.", "values": {"filled_shells": {"La 5d": {"electrons_per_atom": 1.2, "centre_eV": -3.56, "lower_mark_eV": -5.7, "upper_mark_eV": -1.7}, "La 4f": {"electrons_per_atom": 0.2, "centre_eV": -2.57, "lower_mark_eV": -5.0, "upper_mark_eV": -1.2}, "Cr 3d": {"electrons_per_atom": 4.1, "centre_eV": -2.2, "lower_mark_eV": -4.9, "upper_mark_eV": -0.3}, "Sn 5s": {"electrons_per_atom": 0.6, "centre_eV": -7.43, "lower_mark_eV": -7.6, "upper_mark_eV": -5.4}, "Sn 5p": {"electrons_per_atom": 0.9, "centre_eV": -4.8, "lower_mark_eV": -5.6, "upper_mark_eV": -2.7}, "O 2p": {"electrons_per_atom": 5.0, "centre_eV": -3.0, "lower_mark_eV": -5.4, "upper_mark_eV": -1.4}}, "shares_within_0.3_eV_of_the_valence_band_top_percent": {"Cr 3d": 53, "O 2p": 42, "La 5d": 1, "La 4f": 1, "the rest": 3}, "shares_within_0.3_eV_of_the_conduction_band_bottom_percent": {"Cr 3d": 58, "O 2p": 17, "Sn 5s": 10, "La 4f": 1, "La 5d": 1, "Sn 5p": 1, "the rest": 13}, "shares_of_the_highest_filled_state_percent": {"Cr 3d": 51, "O 2p": 46, "La 4f": 1, "La 5d": 1, "the rest": 2}, "shares_of_the_lowest_empty_state_percent": {"Cr 3d": 59, "O 2p": 16, "Sn 5s": 11, "La 4f": 1, "La 5d": 1, "the rest": 13}, "other_spins_edge_below_the_valence_band_top_eV": 1.23, "other_spins_edge_above_the_conduction_band_bottom_eV": 0.44, "top_and_bottom_have_opposite_spins": false}, "structure": {"cell": {"a": 5.387, "b": 5.569, "c": 9.408, "beta": 124.41}, "sites": [["La", "2a", 0, 0.2139, 0], ["Mg", "2a", 0.4596, 0.3095, 0.5002], ["Cr", "2a", 0.2392, 0.2512, 0.7489], ["Sn", "2a", 0.7409, 0.2491, 0.2526], ["O", "2a", 0.0301, 0.4744, 0.8101], ["O", "2a", 0.1163, 0.0524, 0.3125], ["O", "2a", 0.3989, 0.4826, 0.187], ["O", "2a", 0.4849, 0.0584, 0.6874], ["O", "2a", 0.5736, 0.3038, 0.9952], ["O", "2a", 0.8531, 0.2242, 0.5032]], "relaxed_in": "r²SCAN+U (U = 1 eV on Cr)", "starting_structure": "a calculated one from the Alexandria database"}, "ground_state": {"method": "r²SCAN+U", "program": "our DFT code", "energy_above_hull_meV_per_atom": 136, "magnetic_order": "ferromagnetic", "kind_of_order_is_decided_in_this_method": false}, "notes_on_the_results": {"notes": ["The remaining notes are on the crystal's structure and ground state.", "The magnetic order is undecided, since the lowest states are too close to rank with confidence.", "The gap depends on the order: in r²SCAN+U and on the same k-points, another state, with opposed spins and no net moment, has a gap that is 0.26 eV wider."]}, "run_times": {"this_property": ["Our DFT code, r²SCAN+U single point with density of states (20 atoms, 100 k-points, 770-point k-mesh for the density of states, spin-polarised): 2.5 min on 16 vCPUs (AMD EPYC)."]}}